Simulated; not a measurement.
{"material": "amorphous SiO₂/largely crystalline HfO₂ with an oxide layer of 50% Be and 50% Zr", "family": "dipole layers between amorphous silica and largely crystalline hafnia", "design": {"dopant": "Zr", "codopant": "Be", "share": 50}, "added_cations_1e14_per_cm2": {"Be": 3.63, "Zr": 3.63}, "method": "Learned potentials made this structure. NEP89 quenched the two films, and PET-MAD relaxed them, and then, with every mass set to 25 u, melted the middle of the stack at 5000 K, held it at 3200 K for 4.5 ps, cooled it to 1400 K in 9 ps and then to 100 K, and relaxed it. r²SCAN at 500 eV (PAW, Γ point, dipole correction) then relaxed it for up to 12 steps, towards 0.12 eV/Å. Atoms tagged 0 stayed where the potentials put them, and those tagged 2 moved as one body. The undoped stacks' and crystalline oxides' values were calculated beforehand in the DFT code, with the same PAW files. A threshold shift is the vacuum step of a blank, which is the same stack with a layer of HfO₂, less this stack's.", "check_against_measurements": "This method missed its check: for six elements, differences between mean shifts were 0.32 V off, where 0.25 was allowed and predicting no change gives 0.44. That supports a large change's direction, and not its size. The other quantities are unchecked. No measured shift was compared for Be. No measured shift was compared for Zr.", "limits": "There is no silicon channel, gate metal or fixed charge, and the layer was put at the interface by hand. The potentials have no explicit long-range electrostatics. PET-MAD's energies favour large dipoles more than r²SCAN's do, so it probably exaggerates differences between layers. The slab's free faces can set its gap. The melt's height is fixed by an assumed volume for each oxide, which the added thickness mostly repeats.", "note": "This is one small glass. Its step scatters from glass to glass by 0.6 to 1.2 V, depending on the layer, so only the mean of many is a prediction. A state's shares are as the DFT code divides it among the atoms, and another division would give other shares.", "zero_of_the_shifts": "The blank only adds HfO₂ to HfO₂, which should shift nothing, yet its vacuum step lies 0.26 ± 0.05 V from that of the stack with no layer, for an unknown cause. So the zero of these shifts is unsure by about that much, and those from the blank were mostly more negative than the measured ones.", "threshold_shift_of_all_cells_V": {"mean": 0.034, "standard_error": 0.067, "cells": 128, "mean_from_the_stack_with_no_layer": 0.299}, "r2SCAN": {"vacuum_step_hafnia_less_silica_eV": -2.476, "slab_gap_eV": 3.564, "highest_filled_state_shares": {"O": 0.94, "Si": 0.03, "Hf": 0.0, "Zr": 0.0, "Be": 0.03}, "lowest_empty_state_shares": {"O": 0.4, "Si": 0.0, "Hf": 0.56, "Zr": 0.03, "Be": 0.0}, "threshold_shift_V": 1.059, "largest_force_left_eV_per_angstrom": 0.084, "dopants": {"Be": {"effective_coordination_number": 2.53, "oxygen_bond_angstrom": 1.514, "share_of_its_oxygens_on_Si": 0.8, "share_of_its_oxygens_on_Hf": 0.3}, "Zr": {"effective_coordination_number": 4.97, "oxygen_bond_angstrom": 2.061, "share_of_its_oxygens_on_Si": 0.36, "share_of_its_oxygens_on_Hf": 0.73}}, "Si_O_Si_bridges": 40, "oxygens_on_one_Si": 16, "O_O_bonds": 0}, "structure_from_the_learned_potentials": {"cell_angstrom": [10.5, 10.5, 29.0], "elements": "O O O O O O Si O O O O O Si Si O O Si O O Si O O Si Si O O O Si O Si Si O O O O O Si O O O Si O O Si Si Si O Si Si Si Si Si O O Si Si O O O O O Si O O Si O O O O O O O Hf O Hf Hf O Hf Hf Hf O Hf O O O O O O O Hf Hf O Hf Hf O O O O Hf O O O Hf O O O O Hf O O O O O Hf O O O Hf Hf Hf O Hf O O O Hf Hf O O O O O O O O O O Hf Hf O O O Hf O O Zr O O O Be Zr O O Zr Zr O O O Be Be O Be O O", "tags": "11011101000011110100001111110101011001101010001011111001111110011000000121112121222212212121211121221121211211122111211112222122112212222121112211111111111111111111", "positions_angstrom": [[9.469, 2.697, 11.954], [3.783, 0.271, 10.983], [5.738, 10.232, 6.554], [5.37, 4.897, 13.499], [4.226, 2.954, 12.103], [5.153, 2.226, 9.817], [6.43, 6.566, 7.783], [0.412, 5.088, 11.863], [1.25, 0.537, 7.667], [0.655, 1.933, 5.547], [3.642, 8.702, 6.993], [6.142, 5.999, 9.304], [7.165, 3.68, 16.077], [4.983, 6.639, 10.316], [10.046, 1.35, 9.365], [6.621, 7.356, 14.011], [0.728, 7.141, 8.184], [7.691, 2.594, 9.208], [9.621, 7.134, 5.637], [8.644, 1.46, 8.522], [10.139, 5.967, 7.941], [3.02, 0.403, 5.874], [5.102, 4.315, 12.058], [0.03, 9.259, 12.358], [10.085, 7.733, 11.971], [8.852, 10.436, 16.07], [8.85, 5.802, 10.514], [0.198, 3.614, 12.547], [0.461, 9.756, 5.442], [5.32, 7.93, 13.192], [0.999, 1.764, 8.704], [6.581, 3.935, 11.295], [2.16, 6.698, 7.531], [0.763, 7.006, 9.828], [0.096, 9.295, 14.011], [4.944, 6.432, 7.068], [1.363, 0.512, 6.051], [7.26, 1.351, 11.392], [8.208, 1.242, 13.795], [7.773, 0.113, 8.296], [6.635, 2.472, 10.412], [8.379, 9.39, 6.125], [0.034, 3.629, 14.172], [7.14, 9.61, 7.182], [4.124, 10.233, 6.932], [3.674, 7.267, 7.703], [9.45, 10.41, 11.908], [10.28, 2.947, 6.532], [10.262, 6.398, 11.015], [7.855, 6.288, 14.307], [3.969, 10.374, 14.406], [8.642, 1.278, 12.282], [1.56, 2.722, 12.262], [0.056, 8.493, 7.588], [9.87, 8.713, 6.135], [3.83, 1.246, 9.749], [3.066, 3.263, 14.366], [1.469, 9.624, 11.802], [5.725, 3.127, 15.708], [1.671, 1.64, 16.224], [3.944, 3.934, 17.678], [9.252, 5.818, 6.585], [8.962, 2.128, 7.07], [4.352, 5.343, 11.052], [2.966, 2.48, 12.985], [9.746, 4.379, 5.941], [3.961, 7.389, 9.298], [6.796, 8.162, 7.846], [7.65, 5.815, 6.99], [4.055, 0.388, 8.425], [0.745, 3.134, 7.847], [2.343, 1.977, 9.588], [5.156, 6.649, 22.028], [1.672, 4.191, 19.285], [5.186, 0.182, 18.172], [0.266, 3.108, 16.031], [5.156, 2.765, 23.501], [6.89, 8.256, 19.426], [3.406, 4.061, 23.131], [1.523, 0.588, 18.049], [1.656, 2.765, 23.504], [6.907, 9.312, 23.129], [10.406, 0.282, 21.743], [6.906, 2.811, 21.547], [1.579, 6.954, 19.838], [5.159, 8.017, 23.499], [5.156, 10.457, 23.553], [2.89, 9.357, 15.003], [3.404, 2.81, 21.546], [1.396, 5.692, 17.818], [3.406, 9.311, 23.129], [6.847, 9.531, 17.823], [6.904, 4.061, 23.131], [10.348, 3.086, 19.461], [5.121, 9.439, 19.736], [1.589, 1.702, 19.813], [3.406, 0.283, 21.739], [5.155, 1.633, 19.876], [8.654, 6.647, 22.029], [10.41, 8.062, 21.543], [0.11, 9.585, 17.648], [8.65, 1.668, 19.861], [10.406, 9.309, 23.13], [3.832, 9.108, 17.553], [3.407, 5.534, 21.742], [10.092, 4.353, 17.67], [4.785, 6.06, 16.081], [1.656, 6.647, 22.027], [10.287, 1.73, 17.914], [3.291, 6.607, 18.01], [6.826, 1.506, 17.983], [8.657, 8.016, 23.5], [8.656, 10.458, 23.558], [6.88, 2.927, 19.462], [3.467, 1.433, 18.019], [1.444, 7.287, 16.174], [10.407, 2.809, 21.549], [8.534, 0.321, 18.042], [0.015, 8.34, 19.418], [3.477, 3.008, 19.439], [8.725, 9.408, 19.497], [5.157, 1.398, 22.029], [3.407, 8.06, 21.544], [1.656, 5.207, 23.554], [5.156, 5.207, 23.556], [5.152, 5.584, 18.095], [1.656, 1.397, 22.031], [8.658, 2.766, 23.504], [7.594, 5.14, 15.486], [6.985, 4.199, 17.701], [8.652, 5.207, 23.557], [6.905, 5.533, 21.741], [10.186, 6.93, 17.937], [6.91, 8.062, 21.544], [1.656, 8.015, 23.498], [6.909, 0.285, 21.741], [1.657, 10.456, 23.556], [3.401, 8.18, 19.415], [10.405, 4.061, 23.133], [4.556, 0.77, 15.623], [5.129, 6.902, 19.814], [8.598, 4.215, 19.73], [8.658, 1.398, 22.032], [10.404, 5.533, 21.743], [5.073, 9.512, 13.541], [3.362, 7.696, 15.992], [1.747, 4.383, 16.384], [8.615, 6.926, 19.924], [6.88, 6.781, 17.987], [4.855, 5.847, 14.542], [10.177, 8.601, 15.713], [8.446, 2.638, 15.997], [8.957, 7.208, 15.105], [3.743, 2.67, 16.086], [8.558, 5.668, 18.308], [4.097, 7.146, 13.984], [1.806, 9.498, 19.446], [8.172, 5.508, 12.977], [8.4, 1.169, 15.228], [7.975, 5.136, 11.534], [5.417, 7.622, 11.581], [2.687, 10.417, 11.897], [3.112, 0.835, 13.319], [5.24, 4.202, 19.702]]}, "structure_after_r2SCAN": {"cell_angstrom": [10.5, 10.5, 29.0], "elements": "O O O O O O Si O O O O O Si Si O O Si O O Si O O Si Si O O O Si O Si Si O O O O O Si O O O Si O O Si Si Si O Si Si Si Si Si O O Si Si O O O O O Si O O Si O O O O O O O Hf O Hf Hf O Hf Hf Hf O Hf O O O O O O O Hf Hf O Hf Hf O O O O Hf O O O Hf O O O O Hf O O O O O Hf O O O Hf Hf Hf O Hf O O O Hf Hf O O O O O O O O O O Hf Hf O O O Hf O O Zr O O O Be Zr O O Zr Zr O O O Be Be O Be O O", "tags": "11011101000011110100001111110101011001101010001011111001111110011000000121112121222212212121211121221121211211122111211112222122112212222121112211111111111111111111", "positions_angstrom": [[9.416, 2.677, 11.839], [3.722, 0.272, 10.994], [5.738, 10.232, 6.554], [5.269, 4.899, 13.473], [4.163, 2.939, 12.123], [5.122, 2.218, 9.838], [6.43, 6.566, 7.783], [0.354, 5.073, 11.832], [1.25, 0.537, 7.667], [0.655, 1.933, 5.547], [3.642, 8.702, 6.993], [6.142, 5.999, 9.304], [6.85, 3.644, 16.021], [4.964, 6.615, 10.298], [10.046, 1.348, 9.361], [6.438, 7.344, 14.033], [0.728, 7.141, 8.184], [7.681, 2.59, 9.212], [9.621, 7.134, 5.637], [8.644, 1.46, 8.522], [10.139, 5.967, 7.941], [3.02, 0.403, 5.874], [5.054, 4.289, 12.032], [-0.04, 9.235, 12.366], [10.038, 7.709, 11.979], [8.48, 10.404, 16.016], [8.791, 5.812, 10.524], [0.115, 3.592, 12.474], [0.461, 9.756, 5.442], [5.162, 7.896, 13.178], [0.999, 1.764, 8.704], [6.543, 3.903, 11.303], [2.16, 6.698, 7.531], [0.732, 7.014, 9.831], [-0.12, 9.295, 14.023], [4.944, 6.432, 7.068], [1.363, 0.512, 6.051], [7.214, 1.307, 11.364], [8.245, 1.251, 13.732], [7.773, 0.113, 8.296], [6.613, 2.453, 10.398], [8.379, 9.39, 6.125], [-0.14, 3.6, 14.086], [7.14, 9.61, 7.182], [4.124, 10.233, 6.932], [3.674, 7.267, 7.703], [9.424, 10.386, 11.832], [10.28, 2.947, 6.532], [10.215, 6.397, 10.994], [7.633, 6.242, 14.297], [3.809, 10.315, 14.419], [8.624, 1.257, 12.204], [1.483, 2.7, 12.226], [0.056, 8.493, 7.588], [9.87, 8.713, 6.135], [3.806, 1.233, 9.748], [2.889, 3.312, 14.345], [1.442, 9.579, 11.919], [5.436, 3.058, 15.607], [1.348, 1.66, 16.179], [3.603, 3.824, 17.6], [9.252, 5.818, 6.585], [8.962, 2.128, 7.07], [4.325, 5.301, 11.001], [2.878, 2.494, 12.972], [9.746, 4.379, 5.941], [3.961, 7.389, 9.298], [6.796, 8.162, 7.846], [7.65, 5.815, 6.99], [4.055, 0.388, 8.425], [0.745, 3.134, 7.847], [2.336, 1.981, 9.591], [4.752, 6.612, 21.964], [1.304, 4.131, 19.195], [4.822, 0.116, 18.071], [-0.05, 3.121, 15.952], [4.752, 2.728, 23.437], [6.502, 8.207, 19.367], [3.002, 4.024, 23.067], [1.13, 0.582, 17.996], [1.252, 2.728, 23.439], [6.503, 9.275, 23.065], [10.002, 0.245, 21.679], [6.502, 2.774, 21.483], [1.179, 6.917, 19.775], [4.755, 7.98, 23.435], [4.752, 10.42, 23.489], [2.689, 9.305, 14.935], [3.0, 2.773, 21.482], [0.992, 5.697, 17.752], [3.002, 9.274, 23.065], [6.497, 9.478, 17.77], [6.5, 4.024, 23.067], [9.957, 3.07, 19.39], [4.734, 9.391, 19.665], [1.187, 1.655, 19.765], [3.002, 0.246, 21.675], [4.776, 1.589, 19.818], [8.25, 6.61, 21.965], [10.006, 8.025, 21.478], [-0.307, 9.598, 17.637], [8.264, 1.628, 19.793], [10.002, 9.272, 23.066], [3.545, 8.968, 17.472], [3.003, 5.497, 21.678], [9.724, 4.348, 17.621], [4.443, 5.959, 16.022], [1.252, 6.61, 21.963], [9.915, 1.728, 17.843], [2.922, 6.511, 17.962], [6.446, 1.465, 17.915], [8.253, 7.979, 23.436], [8.252, 10.421, 23.494], [6.487, 2.879, 19.396], [3.088, 1.343, 17.988], [1.114, 7.34, 16.192], [10.003, 2.772, 21.485], [8.159, 0.275, 17.989], [-0.372, 8.317, 19.362], [3.092, 2.944, 19.374], [8.339, 9.37, 19.463], [4.753, 1.361, 21.964], [3.003, 8.023, 21.48], [1.252, 5.17, 23.49], [4.752, 5.17, 23.492], [4.767, 5.523, 18.04], [1.252, 1.36, 21.966], [8.254, 2.729, 23.44], [7.325, 5.118, 15.496], [6.605, 4.14, 17.636], [8.248, 5.17, 23.493], [6.501, 5.496, 21.677], [9.774, 6.939, 17.875], [6.506, 8.025, 21.479], [1.252, 7.978, 23.434], [6.505, 0.248, 21.677], [1.253, 10.42, 23.492], [3.034, 8.121, 19.339], [10.001, 4.024, 23.069], [4.343, 0.641, 15.724], [4.742, 6.85, 19.769], [8.202, 4.18, 19.658], [8.254, 1.362, 21.968], [10.0, 5.496, 21.679], [4.918, 9.48, 13.552], [3.048, 7.618, 15.908], [1.369, 4.443, 16.302], [8.213, 6.877, 19.864], [6.475, 6.734, 17.933], [4.603, 5.787, 14.485], [9.854, 8.601, 15.693], [8.138, 2.622, 15.934], [8.734, 7.139, 15.111], [3.478, 2.58, 16.037], [8.167, 5.636, 18.226], [3.908, 7.11, 13.915], [1.455, 9.45, 19.338], [8.021, 5.478, 12.982], [8.154, 1.159, 15.168], [7.915, 5.119, 11.525], [5.345, 7.591, 11.583], [2.633, 10.409, 11.904], [3.039, 0.861, 13.361], [4.842, 4.157, 19.646]]}, "run_times": ["melt and quench of 2 cells with the learned potential PET-MAD, 64 runs (164 atoms): 2,131 to 5,766 s each on 4 vCPUs (AMD EPYC, Intel Xeon).", "r²SCAN relaxation, 128 runs (164 atoms): 101 to 643 s each on 16 vCPUs (AMD EPYC, Intel Xeon).", "HSE06 single point, 4 runs (164 atoms): 531 to 794 s each on 16 vCPUs (AMD EPYC, Intel Xeon)."]}